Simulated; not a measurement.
{"formula": "MgFe2Pd8", "space_group": "C2/m", "property": "magnetic ground state among collinear orders", "method": {"name": "r²SCAN", "program": "dft", "known_error": "On metals of V to Ni other than oxides and halides in our tests, it told rightly whether a magnet has a net moment or is an antiferromagnet in 82 of 96, made strong magnets' net moments 14% too large on average, and gave moments to 13 of 22 that have no magnetic order. Its competing phases and elements may have used any of our builds. Put on one zero, their energies agreed within 0.13 meV per atom in nine of ten, but about one magnetic run in fifty ended in another state."}, "notes": ["The moments are spins alone, and a site's is that within a sphere whose radius is about 0.4 of its atom's shortest bond.", "A label such as Pd1 counts that element's sites, in the structure's order.", "Moments that are too large can reverse the polarisation's sign, as they do in iron.", "r²SCAN puts the magnetic metals Cr, Fe and Co too low in energy beside many of their compounds, so one that has been made can seem unstable, most of all where that element is among its competing phases.", "In our tests r²SCAN made most magnetic metals' net moments too large, a few by over half. A weak moment can be several times too large, and even a large one may not be real."], "caution": "Some of these results are doubtful; see the notes after them.", "structure": {"cell": {"a": 13.761, "b": 3.967, "c": 6.173, "beta": 106.55}, "sites": [["Mg", "2a", 0, 0, 0], ["Fe", "4i", 0.276, 0, 0.3479], ["Pd", "4i", 0.1011, 0, 0.4655], ["Pd", "4i", 0.1809, 0, 0.9208], ["Pd", "4i", 0.3536, 0, 0.7949], ["Pd", "4i", 0.4551, 0, 0.2726]], "relaxed_in": "r²SCAN", "starting_structure": "a calculated one from the Alexandria database"}, "values": {"magnetic_order": "ferromagnetic", "kind_of_order_is_decided_in_this_method": true, "net_moment_μB_per_formula_unit": 8.44, "magnetisation_T": 0.61, "site_moments_μB": {"Fe": 3.49, "Pd1": 0.26, "Pd2": 0.22, "Pd3": 0.23, "Pd4": 0.17}, "spin_polarisation_at_fermi_level_percent": -57, "list_of_orders": [{"order": "parallel spins", "energy_meV_per_magnetic_atom": 0}, {"order": "spins opposed in none of the Fe–Fe pairs at 2.96 Å, none at 4.60 Å and half at 5.91 Å", "energy_meV_per_magnetic_atom": 7.0}, {"order": "spins opposed in none of the Fe–Fe pairs at 2.96 Å, none at 4.60 Å and all at 5.91 Å", "energy_meV_per_magnetic_atom": 13.9}, {"order": "spins opposed in none of the Fe–Fe pairs at 2.96 Å, all at 4.60 Å and none at 5.91 Å", "energy_meV_per_magnetic_atom": 48}, {"order": "spins opposed in all of the Fe–Fe pairs at 2.96 Å, none at 4.60 Å and all at 5.91 Å", "energy_meV_per_magnetic_atom": 76}]}, "ground_state": {"method": "r²SCAN", "program": "dft", "energy_above_hull_meV_per_atom": 10}, "notes_on_the_results": {"notes": ["By their coarse meshes of k-points, the list's energies can be several meV off.", "The polarisation is averaged over about 0.1 eV, and is negative since it favours the minority spin.", "This is the lowest state found from 14 collinear starts. The list's distances and energies, per Fe, are from rougher runs with fewer k-points, on the structure relaxed from parallel spins. With the two compared states relaxed and with the full k-points, the best other state lies 4.1 meV per Fe higher. The list leaves out further states, from +56 up."]}}